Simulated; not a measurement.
{"material": "amorphous Sb₄₀S₃₂Se₂₈", "nominal_atomic_percent": {"S": 32.0, "Sb": 40.0, "Se": 28.0}, "how_its_cells_were_made": "A learned potential (a NEP) cooled 6 melts of about 100 atoms (starting temperature 1200 K) at 0.7 K/ps, under 0.3 GPa, and another, PET-MAD, annealed them. VASP, in r²SCAN+rVV10 without spin, then relaxed each glass's atoms and volume at 0 K. The melts were cooled under a load, which was chosen to bring six trial glasses near their measured densities. So fast a quench leaves more disorder than a real glass has, and the composition may really crystallise or unmix.", "cell": "Number 6 of 6. One cell's values scatter about the glass's.", "atoms_in_the_cell": {"S": 32, "Sb": 40, "Se": 28}, "structure": {"method": "A learned potential's quench, last relaxed in r²SCAN+rVV10 by our DFT code.", "cubic_cell_side_angstrom": 14.328, "positions_angstrom": {"S": [[9.93, 6.37, 5.07], [12.76, 6.42, 7.71], [10.0, 9.2, 2.27], [9.16, 14.3, 7.04], [14.16, 2.75, 7.88], [13.51, 5.99, 13.5], [12.52, 9.77, 9.22], [5.05, 7.67, 2.66], [12.85, 1.7, 12.25], [1.46, 12.52, 5.52], [12.7, 6.94, 2.66], [3.64, 4.07, 3.44], [10.8, 3.41, 8.37], [3.92, 14.17, 3.29], [7.09, 8.54, 14.26], [13.1, 4.11, 4.76], [4.76, 1.35, 0.52], [2.36, 4.27, 14.25], [5.34, 9.36, 10.76], [7.0, 1.34, 10.41], [5.16, 4.18, 9.08], [11.26, 9.27, 5.71], [3.24, 11.0, 8.28], [12.21, 12.69, 6.36], [9.36, 11.05, 8.3], [12.26, 11.77, 0.13], [2.01, 8.16, 9.92], [5.82, 12.49, 10.14], [6.47, 2.27, 6.42], [1.91, 4.17, 10.55], [3.33, 12.28, 14.01], [7.77, 9.06, 5.21]], "Sb": [[11.23, 14.02, 0.27], [8.61, 10.43, 0.49], [3.43, 13.96, 5.68], [8.63, 6.8, 11.69], [10.76, 1.3, 10.99], [9.84, 12.05, 6.1], [5.47, 9.85, 4.61], [5.0, 6.94, 9.85], [0.99, 13.04, 13.66], [3.35, 3.6, 5.85], [5.79, 10.64, 8.43], [2.13, 1.48, 2.64], [8.24, 7.38, 3.51], [6.33, 3.0, 13.63], [3.95, 2.85, 10.81], [0.32, 0.83, 10.73], [5.81, 0.11, 8.63], [2.98, 10.23, 10.7], [12.05, 1.61, 7.2], [2.31, 5.84, 12.4], [13.34, 10.57, 5.86], [4.59, 14.08, 12.92], [11.56, 8.02, 0.66], [7.2, 14.27, 1.44], [2.63, 7.26, 3.24], [8.55, 4.45, 6.02], [11.66, 4.34, 13.53], [11.91, 11.23, 12.07], [7.53, 3.54, 9.36], [13.91, 6.26, 5.55], [2.42, 8.64, 7.25], [5.01, 9.39, 0.85], [6.06, 3.54, 3.1], [1.26, 11.94, 3.1], [0.53, 5.39, 1.2], [7.81, 0.75, 5.14], [12.92, 4.42, 9.19], [10.53, 8.87, 8.04], [11.43, 4.84, 3.03], [13.38, 7.9, 10.57]], "Se": [[6.44, 5.49, 4.82], [3.33, 1.01, 9.08], [5.74, 12.21, 5.96], [1.49, 1.84, 5.21], [13.82, 9.4, 12.6], [1.7, 1.14, 13.03], [4.91, 6.04, 12.38], [2.25, 9.45, 4.5], [6.86, 12.93, 13.55], [9.93, 13.57, 12.38], [9.36, 2.71, 4.26], [9.91, 5.99, 0.36], [12.01, 14.21, 9.22], [6.19, 11.16, 2.37], [8.39, 4.16, 11.78], [6.09, 4.98, 0.98], [13.27, 10.8, 3.29], [9.92, 9.5, 12.65], [0.36, 12.57, 11.1], [12.67, 3.17, 1.3], [1.84, 5.57, 6.75], [8.45, 2.02, 0.46], [11.09, 6.36, 10.89], [1.6, 7.89, 0.97], [4.87, 8.01, 6.98], [7.57, 6.96, 9.26], [0.09, 14.21, 2.38], [9.56, 13.22, 2.11]]}}, "density": {"method": "The volume that VASP's r²SCAN+rVV10 gave after the learned potential's quench.", "known_error": "It was about 4% under the measured density in 32 chalcogenide glasses and films.", "g_per_cm3": 4.58}, "thermal_conductivity": {"method": "Calculated by the harmonic theory of Allen and Feldman, in r²SCAN+rVV10 without spin, by our plane-wave PAW DFT code. That relaxed the cell's atoms again at its volume, to 0.003 eV/Å, and found its force constants by perturbation theory, at 300 eV and Γ. They were interpolated to 4×4×4 wavevectors, with the long-ranged forces of the Born charges. A mode's diffusivity sums its couplings to the others by the heat flux, and we gave that sum's delta function a Gaussian's standard deviation of 0.39 meV, which is four spacings of the lower half of the modes. The modes have Bose–Einstein statistics, and the structure is frozen at every temperature. Anharmonicity, the long free paths of sound waves, any electrons' heat and a film's interfaces are left out.", "known_error": "It usually reads low, and it failed its check on changes. For about 35 chalcogenide glasses and films at room temperature, it gave a median of about 0.75 of the measured value, and 0.6 to 1.15 for eight in ten. Most bulk selenides read about 0.7, as did Ge₂Sb₂Te₅, the best-measured film, while one laboratory's films and two Te-rich glasses mostly read high. It followed the changes among bulk Ge–Ga–Se glasses, but among like tellurides it did worse than assuming none. Other temperatures are unchecked, and many such glasses soften or crystallise below 600 K.", "at_300_k_w_per_m_k": 0.175, "along_x_y_and_z_at_300_k_w_per_m_k": [0.175, 0.199, 0.152], "by_temperature_w_per_m_k": {"100 K": 0.151, "150 K": 0.164, "200 K": 0.17, "250 K": 0.173, "300 K": 0.175, "400 K": 0.177, "500 K": 0.178, "600 K": 0.179}}, "dielectric_response": {"method": "Perturbation theory in r²SCAN+rVV10 by our DFT code, on one shifted k-point, with the ions' part from the harmonic modes at Γ. One soft mode can dominate that part in a cell.", "known_error": "These weren't checked against measurements, and defect levels in a quenched cell's gap can inflate them. In 99 chalcogenide cells the electronic constant was a median 6% above that of a method in VASP, and the static one 9%.", "electronic_dielectric_constant": 8.94, "static_dielectric_constant": 24.8, "mean_born_charges_e": {"S": -2.16, "Sb": 3.21, "Se": -2.12}}, "run_times": ["r²SCAN+rVV10 relaxation, perturbation theory with a field and Allen–Feldman sums in our DFT code (100 atoms): 875 s on 16 vCPUs (AMD EPYC)."]}